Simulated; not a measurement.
{"subject": "Diffusion of one Ir adatom on monolayer WSe₂ under 3% of biaxial tension", "series": ["Adatoms on monolayer WSe₂ under 3% of biaxial tension, in which the adatom changes", "Ir adatoms on monolayer WSe₂, under strain, in which the biaxial strain changes"], "substrate": "The cell has W₁₆Se₃₂ and one adatom, in 13.59 × 13.59 Å at 60°, and is 18.8 Å high. The sheet is free-standing, with no atom held, and its unstrained r²SCAN+rVV10 lattice constant is 3.299 Å. The clean slab was relaxed in each semilocal method, also from one random shake, which found nothing lower by over 0.02 eV.", "method": {"r²SCAN+rVV10": "Plane-wave PAW in the DFT code, with a cutoff of 570 eV (the middle of a smooth one), 2 × 2 k-points centred on Γ, Gaussian smearing of 0.01 eV extrapolated to zero, and a dipole correction. Spin is collinear, with a free moment. Each site and saddle is converged to 0.03 eV/Å on DFT's own forces, and each saddle's DFT curvature along its path is negative or nearly zero, unless a doubt says otherwise. Forces had an SCF tolerance of 1e-6 eV an atom, which is looser than the default. Each energy had the default, and the program's search for lower electronic states.", "rev-vdW-DF2": "Converged in the same way at its own lattice constant (+0.2%), with a cutoff of 420 eV. Its points began at r²SCAN+rVV10's, and it had no search of its own for other sites or paths.", "PBEsol": "Converged in the same way at its own lattice constant (-0.9%), with a cutoff of 420 eV. Its points began at r²SCAN+rVV10's, and it had no search of its own for other sites or paths.", "HSE06+D3(BJ)": "Single points on r²SCAN+rVV10's structures, at 420 eV, with the search for lower electronic states. D3 has its published weights, under which its coefficients can jump along a path, so the barriers are HSE06's without it. Only each route's highest saddle was repeated.", "search": "The learned potential PET-MAD-S v1.6.0, corrected to this case's 44 r²SCAN+rVV10 points, proposed the structures. From 7 unlike places it found 3 sites and traced 3 paths between sites. Exchange with the surface's atoms isn't covered. Every energy here is DFT's, but which sites a saddle joins, and the stability of each point in other directions, rest on that corrected potential.", "left_out": "The energies have no zero-point or thermal part, and no spin–orbit coupling. The cell is neutral, and the surface has no defects but those named."}, "known_errors": ["Against 87 measured barriers on flat faces, mostly of metals, r²SCAN+rVV10's median error is 26% (0.08 eV), more often too high than too low, which misses our mark of 20%. Between cases that share an adatom or a substrate and differ by over 0.1 eV, it has the right order in 169 of 186 pairs, with a mean error of 47% of the mean difference. The measurements have errors too, and those of different laboratories sometimes differ severalfold. Only 9 of them aren't on metals (Ge(001), Si(001), TiO2(110), graphene), and there the median error is 31% (0.09 eV), or 26% in PBEsol.", "Against 26 measured adsorption energies of metal atoms, nearly all on metals, r²SCAN+rVV10's median error is 26% (0.53 eV; always guessing the measured median gives 15%), and it binds too strongly in 21. That misses our mark of 10%.", "A harder search from other starts, begun on another potential, was made for 10 random cases of this sort. It changed 1 of 8 barriers by over 0.03 eV (+0.03 eV), and 1 more had a value in only one of the searches. Rearranged structures are only met by chance, and it met one over 0.1 eV below the usual search's lowest in none of those cases. In one its lowest site was 0.4 eV (15%) higher.", "In 5 random cases on sheets, a wider cell changed barriers by a mean of 0.01 eV (2% of their mean size) and at most 0.02 eV, and adsorption energies by a mean of 0.03 eV (1% of their mean size) and at most 0.08 eV. In 1 case the larger cell gave no barrier."], "meanings": "An adsorption energy is from the clean slab and the free atom, and is negative where the atom binds. A barrier for hopping is the highest saddle on the lowest route that was found from the adatom's lowest site to a copy of it, less that site's energy. A structure counts as rearranged, and not as a site, if an atom of the slab has left its place, or if the adatom lies over 2 Å below where it would touch the slab from above (by covalent radii).", "energies_eV": {"barrier for hopping, in the easiest direction": {"r²SCAN+rVV10": 1.277, "rev-vdW-DF2": 1.29, "PBEsol": 1.605, "HSE06": 1.118}, "adsorption energy": {"r²SCAN+rVV10": -2.762, "rev-vdW-DF2": -3.044, "PBEsol": -3.649, "HSE06+D3(BJ)": -2.744}}, "agreement_between_methods": ["The barrier for hopping spans 0.487 eV among these 4 methods, or 37% of their mean size.", "The adsorption energy spans 0.905 eV among these 4 methods, or 30% of their mean size.", "They agree on the sign of each energy that more than one of them gives."], "rates_per_second": {"about": "At 25, 100, 250 and 400 °C, for crossing one copy of that saddle from the site that its barrier counts from, by transition-state theory with no tunnelling or recrossing. Every method takes r²SCAN+rVV10's prefactors, which treat the adatom alone, on a held slab, as a quantum harmonic oscillator. The prefactors haven't been checked against measurements, and an error of 0.1 eV in a barrier changes a rate 49-fold at 25 °C and 5.6-fold at 400 °C.", "hopping, in the easiest direction": {"prefactor": "1.3e13, 1.3e13, 1.3e13, 1.3e13 (from vibrations of 3.6, 3.6 and 4.1 THz at the site, and 0.8 and 4.8 THz across the saddle)", "r²SCAN+rVV10": "3.5e-9, 7.6e-5, 6.6e0, 3.6e3", "rev-vdW-DF2": "2.1e-9, 5.0e-5, 5.0e0, 2.9e3", "PBEsol": "1.0e-14, 2.8e-9, 4.6e-3, 1.3e1", "HSE06": "1.7e-6, 1.1e-2, 2.3e2, 5.6e4", "fastest_over_slowest": "1.7e8, 3.8e6, 4.9e4, 4.4e3"}}, "routes_in_r²SCAN+rVV10": {"barrier for hopping, in the easiest direction": "Routes of this height span the whole plane. On the corrected potential one of them has 2 moves, of 2.2 and 2.2 Å, and advances by (1.7, -2.9) Å."}, "sites_and_saddles_in_r²SCAN+rVV10": {"lowest site": {"place": "the site above W", "nearest_neighbours_A": "1 Se at 2.36, 2 Se at 2.37, 1 W at 2.65", "height_over_the_clean_slab's_outermost_atom_A": 1.08, "most_displaced_atom_of_the_slab": "Se, by 0.23 Å", "adatom's_Bader_charge_e": -0.11, "adatom's_Hirshfeld_moment_muB": 0.65, "cell's_moment_muB": 1.0, "highest_filled_and_lowest_empty_level_at_the_sampled_k_points_from_the_vacuum_eV": {"r²SCAN+rVV10": [-4.95, -4.56], "HSE06+D3(BJ)": [-5.18, -4.14]}, "atoms_around_the_adatom_A": "Ir 0.00 0.00 0.00; Se -0.04 -2.16 -0.96; Se -1.89 1.05 -0.96; Se 1.86 1.08 -1.00; W 0.02 0.02 -2.65; Se 3.40 -1.96 -1.07; Se 0.00 3.93 -1.07; Se -3.44 -1.98 -1.07"}, "saddle of the hop": {"energy_over_the_lowest_site_eV": 1.277, "place": "0.6 Å from a bond's middle", "nearest_neighbours_A": "1 Se at 2.23", "height_over_the_clean_slab's_outermost_atom_A": 1.86, "most_displaced_atom_of_the_slab": "Se, by 0.12 Å", "adatom's_Bader_charge_e": -0.12, "adatom's_Hirshfeld_moment_muB": 0.97, "cell's_moment_muB": 1.0, "highest_filled_and_lowest_empty_level_at_the_sampled_k_points_from_the_vacuum_eV": {"r²SCAN+rVV10": [-4.69, -3.92], "HSE06+D3(BJ)": [-4.93, -3.68]}, "adatom's_rough_share_of_the_motion_along_the_path": 0.91, "atoms_around_the_adatom_A": "Ir 0.00 0.00 0.00; Se -0.54 0.92 -1.96; Se 1.12 -1.91 -1.84; Se -2.26 -1.95 -1.86; Se 2.84 0.97 -1.88; W 1.19 -0.01 -3.56"}, "other site 1": {"energy_over_the_lowest_site_eV": 1.122, "place": "the site above Se", "nearest_neighbours_A": "1 Se at 2.21", "height_over_the_clean_slab's_outermost_atom_A": 2.12, "most_displaced_atom_of_the_slab": "Se, by 0.09 Å", "adatom's_Bader_charge_e": -0.17, "adatom's_Hirshfeld_moment_muB": 1.06, "cell's_moment_muB": 1.0, "highest_filled_and_lowest_empty_level_at_the_sampled_k_points_from_the_vacuum_eV": {"r²SCAN+rVV10": [-4.88, -3.85]}, "atoms_around_the_adatom_A": "Ir 0.00 0.00 0.00; Se 0.00 0.00 -2.21; Se 1.70 -2.94 -2.12; Se 3.40 0.00 -2.12; Se -1.71 -2.94 -2.12; Se 1.69 2.95 -2.12; Se -1.70 2.95 -2.12; Se -3.40 0.00 -2.12"}, "other site 2": {"energy_over_the_lowest_site_eV": 1.171, "place": "a hexagon's centre", "nearest_neighbours_A": "1 Se at 2.42, 2 Se at 2.49", "height_over_the_clean_slab's_outermost_atom_A": 1.59, "most_displaced_atom_of_the_slab": "Se, by 0.07 Å", "adatom's_Bader_charge_e": -0.02, "adatom's_Hirshfeld_moment_muB": 0.74, "cell's_moment_muB": 1.0, "highest_filled_and_lowest_empty_level_at_the_sampled_k_points_from_the_vacuum_eV": {"r²SCAN+rVV10": [-4.86, -4.1]}, "atoms_around_the_adatom_A": "Ir 0.00 0.00 0.00; Se -1.60 -0.92 -1.57; Se 1.71 -0.90 -1.58; Se 0.07 1.93 -1.58; W 0.06 -1.93 -3.24; W -1.65 1.02 -3.24; W 1.78 1.03 -3.24; Se 0.06 -3.88 -1.58; Se -3.33 1.99 -1.58"}}, "clean_surface": {"band_edges_on_a_Γ_centred_3x3_mesh_from_the_vacuum_eV": {"r²SCAN+rVV10": [-5.46, -4.14], "HSE06+D3(BJ)": [-5.61, -3.97]}, "the_same_at_the_k_points_of_the_adatom's_runs,_which_can_miss_the_edges": {"r²SCAN+rVV10": [-5.46, -3.9], "HSE06+D3(BJ)": [-5.64, -3.7]}}, "free_atom": {"moment_muB": {"r²SCAN+rVV10": 3.0, "rev-vdW-DF2": 3.0, "PBEsol": 3.0, "HSE06+D3(BJ)": 3.0}}, "run_times": ["r²SCAN+rVV10 scan of a sheet's lattice constant in the DFT code (3 atoms): 15 s on 8 vCPUs (AMD EPYC).", "r²SCAN+rVV10 relaxation of a clean slab (48 atoms): 186 s on 16 vCPUs (AMD EPYC).", "search for sites and paths on the learned potential PET-MAD-S v1.6.0 (49 atoms): 47 s on 8 vCPUs (AMD EPYC).", "r²SCAN+rVV10 single points that steer the search in the DFT code, 6 runs (49 atoms): 14 to 30 s each on one H100.", "search for sites and paths on the learned potential PET-MAD-S v1.6.0, corrected to the DFT points so far, 5 runs (49 atoms): 140 to 264 s each on 8 vCPUs (AMD EPYC, Intel Xeon).", "r²SCAN+rVV10 points that settle a minimum, and its search for lower states, in the DFT code, 3 runs (49 atoms): 45 to 85 s each on one H100.", "r²SCAN+rVV10 points that settle a saddle, and its search for lower states, in the DFT code, 4 runs (49 atoms): 46 to 72 s each on one H100.", "r²SCAN+rVV10 single point of a clean slab, with the search for lower states, in the DFT code (48 atoms): 37 s on one H100.", "r²SCAN+rVV10 states of a free atom in the DFT code (1 atoms): 242 s on 8 vCPUs (AMD EPYC).", "r²SCAN+rVV10 single point of a clean slab, for its band edges, in the DFT code (48 atoms): 9 s on one H200.", "r²SCAN+rVV10 single points for the adatom's vibrations in the DFT code, 2 runs (49 atoms): 30 to 40 s each on one H100.", "rev-vdW-DF2 scan of a sheet's lattice constant in the DFT code (3 atoms): 22 s on 8 vCPUs (AMD EPYC).", "rev-vdW-DF2 relaxation of a clean slab, 2 runs (48 atoms): 13 to 69 s each on 16 vCPUs (AMD EPYC).", "rev-vdW-DF2 single point of a clean slab, with the search for lower states, in the DFT code (48 atoms): 51 s on 16 vCPUs (AMD EPYC).", "rev-vdW-DF2 states of a free atom in the DFT code (1 atoms): 164 s on 8 vCPUs (AMD EPYC).", "rev-vdW-DF2 points that settle a minimum, and its search for lower states, in the DFT code (49 atoms): 85 s on one H100.", "rev-vdW-DF2 points that settle a saddle, and its search for lower states, in the DFT code (49 atoms): 38 s on one H100.", "PBEsol scan of a sheet's lattice constant in the DFT code (3 atoms): 18 s on 8 vCPUs (AMD EPYC).", "PBEsol relaxation of a clean slab, 2 runs (48 atoms): 8 to 54 s each on 16 vCPUs (AMD EPYC).", "PBEsol single point of a clean slab, with the search for lower states, in the DFT code (48 atoms): 47 s on 16 vCPUs (AMD EPYC).", "PBEsol states of a free atom in the DFT code (1 atoms): 30 s on 8 vCPUs (AMD EPYC).", "PBEsol points that settle a minimum, and its search for lower states, in the DFT code (49 atoms): 67 s on one H100.", "PBEsol points that settle a saddle, and its search for lower states, in the DFT code (49 atoms): 71 s on one H100.", "HSE06+D3(BJ) single point of a clean slab, with the search for lower states, in the DFT code (48 atoms): 40 s on one H200.", "HSE06+D3(BJ) states of a free atom in the DFT code (1 atoms): 198 s on 8 vCPUs (AMD EPYC).", "HSE06+D3(BJ) single point of a clean slab, for its band edges, in the DFT code (48 atoms): 11 s on one H200.", "HSE06+D3(BJ) single points, with the search for lower states, in the DFT code (49 atoms): 95 s on one H100."]}